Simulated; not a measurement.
{"film": "amorphous InGaZnO₄ of low density (5.24 g/cm³)", "defect": "an oxygen vacancy", "series": "Oxygen vacancies in amorphous InGaZnO₄ of low density (5.24 g/cm³), from site to site", "method": "Plane-wave PAW DFT in our DFT code, at the one k-point (¼, ¼, ¼) and at the film's own fixed lattice. r²SCAN found the structures, with the middle of a smooth cutoff at 330 eV in the searches and then at 540 eV. HSE06, DD-PBE0 and HISS are single points at those structures, at 510 eV. DD-PBE0 has 1/ε∞ = 0.307 of exact exchange, by the film's calculated ε∞, and HISS is a double range-separated hybrid. An even number of electrons was relaxed without spin, and then tested for a lower magnetic state in r²SCAN, but in the hybrids only at saddles with a narrow gap. \"HSE06, relaxed\" is no single point, but has each structure converged again in HSE06. At each charge DFT relaxed starting structures about the site, and for a full shell that stayed there a learned potential proposed more. The lowest form at the site was taken, which needn't be the lowest in the cell. Where hops were searched, it then settled, step by step, into any lower minimum that it reaches with its electrons kept, either over less than 0.2 eV or, if that minimum is no hop away, by a way no higher than its lowest hop. Values are for the settled form unless they say otherwise. A vacancy lies at that O site of the perfect film which is left over when all O are matched to those by the least movement, so it can move while trapped electrons stay on some of the same metals. An ionised one often settles at another site, and its main level then includes that move. Annealing, which wasn't done, would let an ionised one find lower sites and the glass close up further about it, and so raise its levels. A formation energy has the Fermi level at the conduction edge, counts O from ½O₂ and H from ½H₂ at rest, and has Kumagai and Oba's correction for a charge's images. A level (q/q′) is the Fermi level at which those charges tie. Levels are counted from the same method's conduction edge in the perfect cell, with its atoms at rest, so a negative one is in the gap and a positive one in the band. That edge is at Γ, from a 2×2×2 mesh. Electrons that spread over more than a quarter of the atoms are the band's, and give no value. Atoms' shares and charges, lengths and harmonic wavenumbers are r²SCAN's. A free energy adds the ideal gas and three modes for each atom that comes or goes, and no other change in the film's vibrations or edges. To see whether the glass itself had relaxed, each full shell's form was undone, with any missing O put back in the best of up to 25 holes. A form one hop away wasn't, and may include such a gain. It's the end of one of the lowest few hops, and others may end lower. In, Ga and Zn count as bonded to O within 2.65, 2.35 and 2.5 Å, and to H within 2.45, 2.2 and 2.25. A bond to O is broken or made if it passes that by 0.15 Å on both sides. Coordinates are in Å from the O, the vacant site, the H or the middle of two H.", "film's_making": "The film is modelled by 8 cubic, periodic and stoichiometric cells of 168 atoms, with no surface and no hydrogen of their own. A learned potential cooled each from a melt, at 10 K/ps from 1,900 to 700 K, in a swollen box that it then released, which left it less dense, with wider voids. r²SCAN relaxed the cells to zero pressure, though a cube keeps a shear stress of about 1 GPa, and aged them: it put a vacancy (neutral, and +2) or a proton at each O, or a hydride beside each metal atom, relaxed, undid that and relaxed again, and kept any form that was over 0.04 eV lower with no O–O or metal–metal bond. A wider search can still find lower ones. A sputtered or ALD film isn't made so, and its structure may differ.", "known_errors": "At 34 sites r²SCAN's search was repeated with twice the effort and another seed. Of their 60 forms, 49 kept their energy within 0.05 eV. Seven came out lower, by up to 0.4 eV (about 30% of r²SCAN's gap), and four higher, by up to 0.75. Forms in five compositions were relaxed again in cells eight times as large, in r²SCAN at the lower cutoff and with no new search. Some bare vacancies then gave their electrons to the band, and fell by 0.4 to 1.5 eV (30% of r²SCAN's gap or more), so the small cell can hold forms that a film wouldn't. They were all three neutral ones whose filled level lay within 0.3 eV of the conduction edge, three of 13 from there to 0.7, and seven of nine at +1 within 0.6, but none of 13 deeper forms. With electrons kept at the defect, 39 levels moved by 0.05 eV (root mean square; 4% of that gap), and 81 formation energies by 0.06, but 20 others, in which more than five atoms move over 0.5 Å, by 0.18 (15%). At the same structures, 16 r²SCAN levels differed in VASP by 0.04 eV, and 40 formation energies by 0.07 (root mean squares; 3 and 5% of the gap). From each method's conduction edge, 29 levels lay on average 0.57 eV higher in r²SCAN than in the RPA with G₀W₀'s edge, and 0.40 higher in HSE06 (19 and 14% of G₀W₀'s gap). DD-PBE0's and HISS's differed from the RPA's by 2 and 5% of it (root mean squares), though their gaps are 17% wider. Where the ionised vacancy barely stays at its site, how far it settles depends on the search. ", "lab_check": "We found no measured thermodynamic level or formation energy of this defect in an amorphous film, so those and their trends with composition are unchecked. In crystalline ZnO, each method makes the vacancy deep, with no stable +1 charge, as is observed. Its filled level's depth there was 32% (1.0 eV) less than its absorption peak's energy in HSE06, which misses our bar of 0.8 eV, and 9 to 11% less in DD-PBE0 and HISS. With no bar set, 53 neutral vacancies' filled levels in amorphous InGaZnO₄ were compared with the mean optical depths of states in two sorts of transistor, which were put down to vacancies only by comparison with DFT. On average HSE06's were 17 and 31% too shallow, DD-PBE0's 36 and 13% too deep, and HISS's within 15%. HSE06's gap of amorphous InGaZnO₄ is 21% under measured ones, and DD-PBE0's and HISS's are 8 to 9% over.", "cell": {"atoms": "In24 Ga24 Zn24 O96", "side_Å": 13.43, "film's_density_g/cm³": 5.24}, "site": "cell 7, site 77 (InGaZn), an O that was chosen at random, apart from its cell's others", "that_O_in_the_perfect_film": {"its_metals_(and_how_many_O_each_has)": "Ga at 1.83 Å (4 O), Zn at 1.98 Å (4 O), In at 2.05 Å (4 O)", "Bader_charge_e": -1.3, "electron's_potential_energy_over_the_mean_at_O_eV": 0.33, "atoms_within_3.5_Å_xyz": "O 0.00 0.00 0.00; Ga 1.44 -1.12 0.10; Zn -1.03 -1.38 -0.98; In -0.22 2.00 -0.41; O 0.64 -2.56 -0.89; O 1.33 -2.17 1.60; O 2.93 -0.36 -0.66; O -1.36 -0.60 -2.70; O 0.99 2.11 -2.11; O -0.84 2.75 1.36; O -1.87 2.26 -1.67; Zn -0.88 1.24 -3.06; O -2.54 -2.30 -0.26"}, "cell's_gap_eV": {"r²SCAN": 1.35, "HSE06": 2.48, "DD-PBE0": 3.72, "HISS": 3.36, "HSE06, relaxed": 2.5}, "calculated_static_permittivity_in_the_correction": 10.0, "charges": [{"charge": "+2", "starting_structures": "27, of which 2 went to another place or bonding", "film's_change": {"furthest_move": "Ga by 1.67 Å", "move_over_0.5_Å": "1 Ga, 2 In, 2 Zn and 2 O", "bonds_broken": "1 In–O, 1 Ga–O and 1 Zn–O", "bonds_made": "3 In–O and 2 Ga–O"}, "atoms_within_3.5_Å_xyz": "Zn -0.93 -1.70 -1.14; O 0.59 -2.68 -0.90; O -1.46 -0.55 -2.51; O 2.94 -0.27 -0.46; O 1.36 -2.11 1.66; Ga 2.63 -0.85 1.25; O -1.13 2.65 1.07; O 0.75 2.24 -2.03; Zn -0.92 1.26 -2.97; In -0.69 3.22 -0.81; O -2.50 -2.30 -0.12; O 2.07 0.34 2.68; Zn 2.83 1.65 -1.00", "formation_energy_eV": {"r²SCAN": 3.66, "HSE06": 4.07, "DD-PBE0": 5.2, "HISS": 5.16}, "of_which_the_images'_correction_in_r²SCAN_eV": 0.44, "a_lower_form_one_hop_away": {"hop": "the vacancy moves", "barrier_in_r²SCAN_eV": 1.3, "formation_energy_eV": {"r²SCAN": 3.01, "HSE06": 3.06, "DD-PBE0": 4.04, "HISS": 3.72, "HSE06, relaxed": 3.15}}}, {"charge": "+1", "starting_structures": "4, of which 1 trapped their charge elsewhere in the film and 1 gave electrons to the conduction band", "trapped_electrons": {"of_the_highest_filled_level": "Ga with 3 O has 38% (and gains 0.56 e), Zn with 3 O has 7% (and gains 0.11 e)", "closest_of_those_metals": "Ga–Zn at 2.68 Å, against 2.71 in the perfect film"}, "film's_change": {"furthest_move": "In by 1.28 Å", "move_over_0.5_Å": "1 In, 1 O and 1 Zn", "bonds_broken": "2 Zn–O", "bonds_made": "2 In–O and 2 Zn–O"}, "trapped_electrons'_Kohn–Sham_level_eV": {"r²SCAN": -0.73, "HSE06": -1.28, "DD-PBE0": -2.38, "HISS": -1.83, "HSE06, relaxed": -1.33}, "formation_energy_eV": {"r²SCAN": 4.17, "HSE06": 4.42, "DD-PBE0": 5.05, "HISS": 5.23, "HSE06, relaxed": 4.47}, "of_which_the_images'_correction_in_r²SCAN_eV": 0.1}, {"charge": "0", "starting_structures": "23", "trapped_electrons": {"in_a_bond_whose_level_is_mixed_with_r²SCAN's_highest_valence_state,_or_lies_under_it": "In with 3 O (and gains 0.61 e), Ga with 3 O (and gains 0.56 e)", "closest_of_those_metals": "In–Ga at 2.67 Å, against 3.57 in the perfect film"}, "film's_change": {"furthest_move": "In by 0.66 Å", "move_over_0.5_Å": "1 In and 3 Zn", "bonds_broken": "2 Zn–O", "bonds_made": "2 Zn–O"}, "atoms_within_3.5_Å_xyz": "In -0.32 1.34 -0.29; Ga 1.08 -0.92 -0.02; Zn -1.17 -1.86 -1.38; O 1.05 -1.98 1.49; O 0.58 -2.50 -0.97; O 2.80 -0.31 -0.58; O -0.75 2.61 1.29; O 0.86 2.12 -2.01; O -1.40 -0.60 -2.74; O -1.92 2.04 -1.48; Zn -0.87 1.31 -3.00; Zn 2.76 1.63 -1.38", "trapped_electrons'_Kohn–Sham_level_eV": {"HSE06": -2.4, "DD-PBE0": -3.54, "HISS": -3.07, "HSE06, relaxed": -2.43}, "formation_energy_eV": {"r²SCAN": 3.08, "HSE06": 2.92, "DD-PBE0": 3.01, "HISS": 3.23, "HSE06, relaxed": 2.93}, "a_lower_form_one_hop_away": {"hop": "the vacancy moves", "barrier_in_r²SCAN_eV": 1.57, "formation_energy_eV": {"r²SCAN": 3.02, "HSE06": 2.91, "DD-PBE0": 3.01, "HISS": 3.29, "HSE06, relaxed": 2.92}}}], "level_(+2/0)_from_the_conduction_edge_eV": {"r²SCAN": -0.29, "HSE06": -0.57, "DD-PBE0": -1.1, "HISS": -0.96}, "that_level_with_the_lower_forms_one_hop_away_eV": {"r²SCAN": 0.01, "HSE06": -0.07, "DD-PBE0": -0.52, "HISS": -0.22, "HSE06, relaxed": -0.11}, "stable_charge_at_the_conduction_edge,_before_any_hop": {"r²SCAN": "0", "HSE06": "0", "DD-PBE0": "0", "HISS": "0"}, "those_methods_agree_on_it": true, "levels_with_every_charge_at_the_chosen_site_eV": {"(+2/+1)": {"r²SCAN": 0.52, "HSE06": 0.35, "DD-PBE0": -0.15, "HISS": 0.07}, "(+1/0)": {"r²SCAN": -1.1, "HSE06": -1.5, "DD-PBE0": -2.05, "HISS": -2.0, "HSE06, relaxed": -1.54}}, "correlation_energy_U_there,_the_second_electron's_level_less_the_first's_eV": {"r²SCAN": -1.61, "HSE06": -1.85, "DD-PBE0": -1.9, "HISS": -2.08}, "notes": ["At charge +2, relaxing in HSE06 led to another structure, with a move of 0.5 Å, so that has no value.", "At charge +2, the film doesn't go back once the defect is undone, but in r²SCAN stays 0.60 eV over where it began.", "In r²SCAN, the other charge is the stable one after that hop."], "note_on_the_runs": "A run of rough relaxations has up to four, with the time of all and the steps of the longest.", "run_times": ["rough r²SCAN relaxations of a search, in our DFT code, 30 runs (167 to 168 atoms): 51 to 723 s each on 8 vCPUs (AMD EPYC).", "relaxations with a learned potential, and not DFT, 2 runs (167 atoms): 6 to 8 s each on one shared H100.", "r²SCAN relaxation and single point, in our DFT code, 5 runs (167 to 168 atoms): 259 to 897 s each on 8 vCPUs (AMD EPYC).", "single points in HSE06, DD-PBE0, HISS, with the search for lower states, in our DFT code, 3 runs (167 to 168 atoms): 38 to 51 s each on one H200.", "HSE06 relaxation and single point, in our DFT code, 3 runs (167 to 168 atoms): 22 to 26 s each on one H200.", "rough r²SCAN relaxations of a search, in our DFT code, 2 runs (167 atoms): 182 to 357 s each on 4 vCPUs (AMD EPYC).", "single points in HSE06, DD-PBE0, HISS, with the search for lower states, in our DFT code (167 atoms): 138 s on one H100.", "HSE06 relaxation and single point, in our DFT code (167 atoms): 59 s on one H100.", "the molecule O₂ in each method, in our DFT code (2 atoms): 46 s on one H200.", "r²SCAN force constants by finite differences, in our DFT code (168 atoms): 333 s on 8 vCPUs (AMD EPYC).", "r²SCAN relaxation and single point, in our DFT code (168 atoms): 15 s on one H200.", "single points in r²SCAN, HSE06, DD-PBE0, HISS, with the search for lower states, in our DFT code (168 atoms): 134 s on one H200.", "single points in HSE06, with the search for lower states, in our DFT code (168 atoms): 38 s on one H200."]}